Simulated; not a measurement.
{"formula": "BaIr4Ge6", "space_group": "I-42m", "property": "plasma frequency and Fermi velocity", "method": {"name": "r²SCAN", "program": "The DFT code and BoltzTraP2 26.3.1", "known_error": "In our tests on 28 metals, its plasma frequencies missed the measured ones by 13% in the median and were mostly too high, most of all in the magnets Fe and FeSn, at 1.7 and 2.6 times the measured."}, "notes": ["BoltzTraP2 interpolated the bands from 244 irreducible k-points. The sums over the Fermi surface are at 300 K, without spin–orbit coupling. The plasma frequency is Drude's, unscreened. All electrons are taken to have one mean free path λ, which isn't calculated. Correlations that make electrons heavier are left out."], "values": {"plasma_frequency_eV": 2.83, "rms_fermi_velocity_1e5_m_per_s": 5.49, "resistivity_times_mean_free_path_1e-16_ohm_m2": 36.4, "lowest_plasma_frequency_eV": 0.98, "highest_plasma_frequency_eV": 3.39, "resistivity_times_mean_free_path_along_best_axis_1e-16_ohm_m2": 25.6, "resistivity_times_mean_free_path_along_worst_axis_1e-16_ohm_m2": 224}, "structure": {"cell": {"a": 6.752, "c": 8.972}, "sites": [["Ba", "2a", 0, 0, 0], ["Ir", "8i", 0.1739, 0.1739, 0.4089], ["Ge", "4c", 0, 0.5, 0], ["Ge", "8i", 0.1755, 0.1755, 0.6922]], "relaxed_in": "r²SCAN", "starting_structure": "a calculated one from the Open Quantum Materials Database"}, "ground_state": {"method": "r²SCAN", "program": "dft", "energy_above_hull_meV_per_atom": 61, "magnetic_order": "none"}, "notes_on_the_results": {"notes": ["The plasma frequency is 3.39 eV in the ab plane and 0.98 along c, with a root mean square of 2.83. On their own k-mesh, these sums have 0.19 states per eV and atom at the Fermi level.", "The resistivity times λ is 25.6 × 10⁻¹⁶ Ω m² in the ab plane and 224 along c, with a harmonic mean of 36.4."]}, "run_times": {"this_property": ["r²SCAN single point with band energies (11 atoms, 192 k-points, bands at 40 k-points): 26 s on 4 vCPUs (AMD EPYC).", "r²SCAN single point with band energies, 4 runs (11 atoms, 192 k-points): from 11 s (bands at 102 k-points) to 31 s (bands at 320 k-points) on 16 vCPUs (AMD EPYC), summing to 92 s.", "BoltzTraP2, band interpolation and Boltzmann transport, 3 runs (11 atoms, 3 bands): from 5 s (40 irreducible k-points) to 7 s (244 irreducible k-points) on 4 vCPUs (Intel Xeon), summing to 18 s.", "Together these used 27 vCPU-minutes."]}}